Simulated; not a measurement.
{"formula": "Fe2(HPO3)F2", "space_group": "Pnma", "property": "Bader charges", "method": {"name": "r²SCAN+U (U = 2.5 eV on Fe), with Bader's analysis of the density", "program": "our DFT code", "known_error": "In our tests on over 100 crystals, our DFT code's and VASP's mean charges of an element differed by 0.01 e in the median, and by about 0.3 e at most, in perchlorates, where our DFT code's match a calculation with all the electrons."}, "notes": ["A Bader charge is not an oxidation state: in a salt it's usually smaller, and in an alloy it also counts how the atoms share the space.", "Our own script averages the atoms' charges, and gives any maximum of the density on a bond between two like atoms of a non-metal or metalloid to those atoms.", "The remaining notes are on the crystal's structure and ground state.", "In our tests on oxides, the gap in r²SCAN with a U missed measured ones by 0.5 eV on average, and was about as often too wide as too narrow.", "r²SCAN+U can choose the wrong magnetic order, or give one to a crystal that really has none."], "structure": {"cell": {"a": 7.347, "b": 10.058, "c": 5.496}, "sites": [["Fe", "8d", 0.0979, 0.0617, 0.2476], ["H", "4c", 0.2579, 0.25, 0.8149], ["P", "4c", 0.3366, 0.25, 0.5847], ["O", "4c", 0.1821, 0.25, 0.3935], ["O", "8d", 0.0469, 0.6243, 0.0641], ["F", "8d", 0.1524, 0.5465, 0.5817]], "relaxed_in": "r²SCAN+U (U = 2.5 eV on Fe)", "starting_structure": "a calculated one from the Materials Project"}, "values": {"mean_charges_e": {"Fe": 1.58, "H": -0.56, "P": 3.66, "O": -1.54, "F": -0.82}, "mean_basin_volumes_Å3": {"Fe": 9.8, "H": 8.5, "P": 3.7, "O": 14.4, "F": 13.2}}, "ground_state": {"method": "r²SCAN+U", "program": "our DFT code", "energy_above_hull_meV_per_atom": 0, "magnetic_order": "antiferromagnetic"}, "run_times": {"this_property": ["Our DFT code, r²SCAN+U single point with Bader charges (36 atoms, 96 k-points, spin-polarised): 95 s on 16 vCPUs (AMD EPYC)."]}}